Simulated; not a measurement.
{"material": "amorphous Si₂Ta₂O₉ on 4H-SiC", "family": "amorphous insulators on GaN and silicon carbide", "design": {"channel": "4H-SiC", "host": "Ta", "guest": "Si", "share": 0.5, "nitrogen": 0}, "what": "one periodic stack of amorphous Si₂Ta₂O₉ and 4H-SiC(0001), with two interfaces", "formula": "Ta16C120H24O84Si136", "method": "Quenched from the melt with the learned potential PET-MAD, and partly relaxed in r²SCAN with the channel's inner planes held. The barriers use this stack's line-up, HSE06 edges for the channel, and dielectric-dependent PBE0 edges for the vibrating glass. The channel is two mirrored halves, whose backs are capped with hydrogen and face each other across a gap.", "check_against_measurements": {"summary": "Barriers for holes were compared with 18 photoemission values from three groups, mostly of simple oxides on GaN. A change of insulator within one group's values was 0.63 eV off, against 1.03 eV for predicting no change, but among the metal oxides alone it was hardly better than predicting no change. Barriers for electrons failed the same check (1.6 eV off, no better than no change), and oxynitrides, the interface's own dipole and the other properties are unchecked.", "properties": {"barrier for holes": {"bar": "missed, with an error in a change of 0.63 eV, where 0.5 was allowed and predicting no change gives 1.03", "least_change_taken_as_resolved": "0.65 eV"}}, "failed": {"barrier for electrons": "an error in a change of 1.63 eV, against a bar of 0.50 and 1.60 for predicting no change"}}, "known_limit": "Against 12 measured cases on GaN and SiC, ten of this method's conduction edges were within about 0.8 eV, as often high as low. MgO's was about 3 eV too low, and that of an oxide of Al and Ti 1.5 eV too high. So a change in the barrier for electrons between insulators was no better than predicting none.", "caveats": ["By our own rule, a cell is partly crystallised if its cations' strongest Bragg peak is over half a perfect crystal's. Glassy ones have 0.15 to 0.4 of it, and some lie between.", "The hybrid's gaps of these glasses can miss those of real films by about 2 eV either way. Silica's is 9.9 eV against a measured 8.9 (Afanas'ev and Stesmans, 2000), and MgO's barriers on GaN are 2.3 eV for holes and 0.1 for electrons, against a measured 1.2 and 2.8 (Supardan and colleagues, 2019)."], "against_photoemission": "This very pair wasn't compared. In the check's SiO₂ on 4H-SiC, the insulator's conduction edge over the channel's valence edge is 0.13 eV above one group's measured value, and the barrier for holes is 0.88 eV above one group's measured value. This design may miss by another amount.", "quench_ps": 13.8, "partly_crystallised": false, "strongest_bragg_peak_of_the_cations": 0.242, "barriers_ev": {"electrons": 2.132, "holes": 1.488}, "r2scan_gap_at_one_k_point_ev": 1.907, "largest_force_left_ev_angstrom": 0.111, "structure_from_learned_potential": {"lattice_angstrom": [[9.228, 5.328, 0.0], [-9.228, 5.328, 0.0], [0.0, 0.0, 46.876]], "sites_fractional": [["Si", 0.0094, 0.5095, 0.5863], ["Si", 0.1686, 0.8363, 0.5851], ["Si", 0.0029, 0.9972, 0.5857], ["Si", 0.1642, 0.3355, 0.5846], ["Si", 0.3357, 0.6758, 0.584], ["Si", 0.3383, 0.1742, 0.5876], ["Si", 0.5035, 0.5039, 0.5771], ["Si", 0.6659, 0.8339, 0.5846], ["Si", 0.5051, 0.0049, 0.5836], ["Si", 0.6753, 0.3355, 0.5833], ["Si", 0.8427, 0.6705, 0.5843], ["Si", 0.8343, 0.1697, 0.5844], ["C", 0.1707, 0.6726, 0.5702], ["C", 0.3364, 0.0064, 0.5728], ["C", 0.17, 0.1695, 0.5729], ["C", 0.3353, 0.5041, 0.5719], ["C", 0.5035, 0.8374, 0.5706], ["C", 0.5043, 0.3362, 0.5719], ["C", 0.6717, 0.6699, 0.5711], ["C", 0.8357, 0.001, 0.5726], ["C", 0.6696, 0.1685, 0.5692], ["C", 0.8389, 0.5029, 0.5714], ["C", 0.0045, 0.8361, 0.57], ["C", 0.0006, 0.3371, 0.5714], ["Si", 0.1668, 0.6679, 0.5308], ["Si", 0.3332, 0.0011, 0.5316], ["Si", 0.1669, 0.1662, 0.5317], ["Si", 0.3327, 0.5006, 0.5304], ["Si", 0.5005, 0.8346, 0.5306], ["Si", 0.5003, 0.3327, 0.5304], ["Si", 0.6682, 0.6678, 0.5301], ["Si", 0.8338, 0.0004, 0.5315], ["Si", 0.6675, 0.1668, 0.5301], ["Si", 0.8354, 0.5005, 0.5311], ["Si", 0.0013, 0.8337, 0.5307], ["Si", 0.9994, 0.3339, 0.5312], ["C", 0.1667, 0.5, 0.5176], ["C", 0.3333, 0.8333, 0.5176], ["C", 0.1667, 1.0, 0.5176], ["C", 0.3333, 0.3333, 0.5176], ["C", 0.5, 0.6667, 0.5176], ["C", 0.5, 0.1667, 0.5176], ["C", 0.6667, 0.5, 0.5176], ["C", 0.8333, 0.8333, 0.5176], ["C", 0.6667, 1.0, 0.5176], ["C", 0.8333, 0.3333, 0.5176], ["C", 0.0, 0.6667, 0.5176], ["C", 0.0, 0.1667, 0.5176], ["Si", 0.1667, 0.5, 0.4772], ["Si", 0.3333, 0.8333, 0.4772], ["Si", 0.1667, 1.0, 0.4772], ["Si", 0.3333, 0.3333, 0.4772], ["Si", 0.5, 0.6667, 0.4772], ["Si", 0.5, 0.1667, 0.4772], ["Si", 0.6667, 0.5, 0.4772], ["Si", 0.8333, 0.8333, 0.4772], ["Si", 0.6667, 1.0, 0.4772], ["Si", 0.8333, 0.3333, 0.4772], ["Si", 0.0, 0.6667, 0.4772], ["Si", 0.0, 0.1667, 0.4772], ["C", 0.1667, 0.6667, 0.4637], ["C", 0.3333, 0.0, 0.4637], ["C", 0.1667, 0.1667, 0.4637], ["C", 0.3333, 0.5, 0.4637], ["C", 0.5, 0.8333, 0.4637], ["C", 0.5, 0.3333, 0.4637], ["C", 0.6667, 0.6667, 0.4637], ["C", 0.8333, 0.0, 0.4637], ["C", 0.6667, 0.1667, 0.4637], ["C", 0.8333, 0.5, 0.4637], ["C", 0.0, 0.8333, 0.4637], ["C", 0.0, 0.3333, 0.4637], ["Si", 0.1667, 0.6667, 0.4235], ["Si", 0.3333, 0.0, 0.4235], ["Si", 0.1667, 0.1667, 0.4235], ["Si", 0.3333, 0.5, 0.4235], ["Si", 0.5, 0.8333, 0.4235], ["Si", 0.5, 0.3333, 0.4235], ["Si", 0.6667, 0.6667, 0.4235], ["Si", 0.8333, 0.0, 0.4235], ["Si", 0.6667, 0.1667, 0.4235], ["Si", 0.8333, 0.5, 0.4235], ["Si", 0.0, 0.8333, 0.4235], ["Si", 0.0, 0.3333, 0.4235], ["C", 1.0, 0.5, 0.4102], ["C", 0.1667, 0.8333, 0.4102], ["C", 0.0, 0.0, 0.4102], ["C", 0.1667, 0.3333, 0.4102], ["C", 0.3333, 0.6667, 0.4102], ["C", 0.3333, 0.1667, 0.4102], ["C", 0.5, 0.5, 0.4102], ["C", 0.6667, 0.8333, 0.4102], ["C", 0.5, 1.0, 0.4102], ["C", 0.6667, 0.3333, 0.4102], ["C", 0.8333, 0.6667, 0.4102], ["C", 0.8333, 0.1667, 0.4102], ["Si", 1.0, 0.5, 0.3698], ["Si", 0.1667, 0.8333, 0.3698], ["Si", 0.0, 0.0, 0.3698], ["Si", 0.1667, 0.3333, 0.3698], ["Si", 0.3333, 0.6667, 0.3698], ["Si", 0.3333, 0.1667, 0.3698], ["Si", 0.5, 0.5, 0.3698], ["Si", 0.6667, 0.8333, 0.3698], ["Si", 0.5, 1.0, 0.3698], ["Si", 0.6667, 0.3333, 0.3698], ["Si", 0.8333, 0.6667, 0.3698], ["Si", 0.8333, 0.1667, 0.3698], ["C", 0.1667, 0.6667, 0.3563], ["C", 0.3333, 0.0, 0.3563], ["C", 0.1667, 0.1667, 0.3563], ["C", 0.3333, 0.5, 0.3563], ["C", 0.5, 0.8333, 0.3563], ["C", 0.5, 0.3333, 0.3563], ["C", 0.6667, 0.6667, 0.3563], ["C", 0.8333, 0.0, 0.3563], ["C", 0.6667, 0.1667, 0.3563], ["C", 0.8333, 0.5, 0.3563], ["C", 0.0, 0.8333, 0.3563], ["C", 0.0, 0.3333, 0.3563], ["H", 0.1667, 0.6667, 0.3335], ["H", 0.3333, 0.0, 0.3335], ["H", 0.1667, 0.1667, 0.3335], ["H", 0.3333, 0.5, 0.3335], ["H", 0.5, 0.8333, 0.3335], ["H", 0.5, 0.3333, 0.3335], ["H", 0.6667, 0.6667, 0.3335], ["H", 0.8333, 0.0, 0.3335], ["H", 0.6667, 0.1667, 0.3335], ["H", 0.8333, 0.5, 0.3335], ["H", 0.0, 0.8333, 0.3335], ["H", 0.0, 0.3333, 0.3335], ["Si", 0.9982, 0.5036, 0.0006], ["Si", 0.1656, 0.8356, 0.002], ["Si", 0.9966, 0.9988, 0.9989], ["Si", 0.1639, 0.3429, 0.9995], ["Si", 0.3271, 0.6688, 0.9995], ["Si", 0.3314, 0.1701, 0.0065], ["Si", 0.4963, 0.5094, 0.9997], ["Si", 0.6603, 0.8391, 0.9981], ["Si", 0.4981, 0.999, 0.9995], ["Si", 0.6631, 0.33, 0.999], ["Si", 0.8334, 0.6722, 0.9992], ["Si", 0.8328, 0.1783, 0.9988], ["C", 0.1635, 0.6696, 0.0145], ["C", 0.3337, 0.0042, 0.0138], ["C", 0.1631, 0.1698, 0.0116], ["C", 0.3308, 0.5038, 0.014], ["C", 0.4953, 0.8336, 0.0136], ["C", 0.4994, 0.3389, 0.0119], ["C", 0.6664, 0.6731, 0.0122], ["C", 0.8321, 0.0059, 0.0111], ["C", 0.6632, 0.1668, 0.0136], ["C", 0.8279, 0.5012, 0.0122], ["C", 0.9989, 0.8363, 0.014], ["C", 0.9978, 0.337, 0.0143], ["Si", 0.1661, 0.6667, 0.0541], ["Si", 0.3339, 0.0004, 0.0546], ["Si", 0.1653, 0.1671, 0.0539], ["Si", 0.333, 0.5015, 0.0537], ["Si", 0.4995, 0.8331, 0.0535], ["Si", 0.5007, 0.3349, 0.0539], ["Si", 0.6667, 0.6685, 0.0531], ["Si", 0.8326, 0.0009, 0.0527], ["Si", 0.6668, 0.1665, 0.0536], ["Si", 0.8325, 0.5001, 0.0532], ["Si", 0.999, 0.8331, 0.0539], ["Si", 0.9995, 0.334, 0.0539], ["C", 0.1667, 0.5, 0.067], ["C", 0.3333, 0.8333, 0.067], ["C", 0.1667, 1.0, 0.067], ["C", 0.3333, 0.3333, 0.067], ["C", 0.5, 0.6667, 0.067], ["C", 0.5, 0.1667, 0.067], ["C", 0.6667, 0.5, 0.067], ["C", 0.8333, 0.8333, 0.067], ["C", 0.6667, 1.0, 0.067], ["C", 0.8333, 0.3333, 0.067], ["C", 0.0, 0.6667, 0.067], ["C", 0.0, 0.1667, 0.067], ["Si", 0.1667, 0.5, 0.1074], ["Si", 0.3333, 0.8333, 0.1074], ["Si", 0.1667, 1.0, 0.1074], ["Si", 0.3333, 0.3333, 0.1074], ["Si", 0.5, 0.6667, 0.1074], ["Si", 0.5, 0.1667, 0.1074], ["Si", 0.6667, 0.5, 0.1074], ["Si", 0.8333, 0.8333, 0.1074], ["Si", 0.6667, 1.0, 0.1074], ["Si", 0.8333, 0.3333, 0.1074], ["Si", 0.0, 0.6667, 0.1074], ["Si", 0.0, 0.1667, 0.1074], ["C", 0.1667, 0.6667, 0.1209], ["C", 0.3333, 0.0, 0.1209], ["C", 0.1667, 0.1667, 0.1209], ["C", 0.3333, 0.5, 0.1209], ["C", 0.5, 0.8333, 0.1209], ["C", 0.5, 0.3333, 0.1209], ["C", 0.6667, 0.6667, 0.1209], ["C", 0.8333, 0.0, 0.1209], ["C", 0.6667, 0.1667, 0.1209], ["C", 0.8333, 0.5, 0.1209], ["C", 0.0, 0.8333, 0.1209], ["C", 0.0, 0.3333, 0.1209], ["Si", 0.1667, 0.6667, 0.1612], ["Si", 0.3333, 0.0, 0.1612], ["Si", 0.1667, 0.1667, 0.1612], ["Si", 0.3333, 0.5, 0.1612], ["Si", 0.5, 0.8333, 0.1612], ["Si", 0.5, 0.3333, 0.1612], ["Si", 0.6667, 0.6667, 0.1612], ["Si", 0.8333, 0.0, 0.1612], ["Si", 0.6667, 0.1667, 0.1612], ["Si", 0.8333, 0.5, 0.1612], ["Si", 0.0, 0.8333, 0.1612], ["Si", 0.0, 0.3333, 0.1612], ["C", 1.0, 0.5, 0.1745], ["C", 0.1667, 0.8333, 0.1745], ["C", 0.0, 0.0, 0.1745], ["C", 0.1667, 0.3333, 0.1745], ["C", 0.3333, 0.6667, 0.1745], ["C", 0.3333, 0.1667, 0.1745], ["C", 0.5, 0.5, 0.1745], ["C", 0.6667, 0.8333, 0.1745], ["C", 0.5, 1.0, 0.1745], ["C", 0.6667, 0.3333, 0.1745], ["C", 0.8333, 0.6667, 0.1745], ["C", 0.8333, 0.1667, 0.1745], ["Si", 1.0, 0.5, 0.2149], ["Si", 0.1667, 0.8333, 0.2149], ["Si", 0.0, 0.0, 0.2149], ["Si", 0.1667, 0.3333, 0.2149], ["Si", 0.3333, 0.6667, 0.2149], ["Si", 0.3333, 0.1667, 0.2149], ["Si", 0.5, 0.5, 0.2149], ["Si", 0.6667, 0.8333, 0.2149], ["Si", 0.5, 1.0, 0.2149], ["Si", 0.6667, 0.3333, 0.2149], ["Si", 0.8333, 0.6667, 0.2149], ["Si", 0.8333, 0.1667, 0.2149], ["C", 0.1667, 0.6667, 0.2283], ["C", 0.3333, 0.0, 0.2283], ["C", 0.1667, 0.1667, 0.2283], ["C", 0.3333, 0.5, 0.2283], ["C", 0.5, 0.8333, 0.2283], ["C", 0.5, 0.3333, 0.2283], ["C", 0.6667, 0.6667, 0.2283], ["C", 0.8333, 0.0, 0.2283], ["C", 0.6667, 0.1667, 0.2283], ["C", 0.8333, 0.5, 0.2283], ["C", 0.0, 0.8333, 0.2283], ["C", 0.0, 0.3333, 0.2283], ["H", 0.1667, 0.6667, 0.2511], ["H", 0.3333, 0.0, 0.2511], ["H", 0.1667, 0.1667, 0.2511], ["H", 0.3333, 0.5, 0.2511], ["H", 0.5, 0.8333, 0.2511], ["H", 0.5, 0.3333, 0.2511], ["H", 0.6667, 0.6667, 0.2511], ["H", 0.8333, 0.0, 0.2511], ["H", 0.6667, 0.1667, 0.2511], ["H", 0.8333, 0.5, 0.2511], ["H", 0.0, 0.8333, 0.2511], ["H", 0.0, 0.3333, 0.2511], ["Si", 0.6667, 0.1667, 0.6316], ["O", 0.3245, 0.1689, 0.6792], ["O", 0.6217, 0.0416, 0.7731], ["O", 0.8163, 0.9338, 0.7208], ["Si", 0.4255, 0.4755, 0.934], ["O", 0.9186, 0.2363, 0.7089], ["O", 0.8499, 0.3834, 0.8129], ["Ta", 0.0597, 0.2497, 0.8822], ["Si", 0.6337, 0.3178, 0.7466], ["O", 0.0841, 0.9771, 0.7733], ["O", 0.9997, 0.9829, 0.9641], ["O", 0.3645, 0.8214, 0.6701], ["O", 0.28, 0.0028, 0.739], ["O", 0.7846, 0.9903, 0.6672], ["O", 0.7657, 0.5806, 0.8876], ["O", 0.3927, 0.8656, 0.9142], ["Ta", 0.6741, 0.8008, 0.6587], ["O", 0.7372, 0.3609, 0.8608], ["O", 0.4641, 0.5572, 0.7845], ["O", 0.4874, 0.9864, 0.9654], ["O", 0.7799, 0.3781, 0.9173], ["O", 0.6442, 0.805, 0.6189], ["O", 0.3608, 0.2021, 0.6224], ["O", 0.1635, 0.8329, 0.6202], ["O", 0.0391, 0.3558, 0.852], ["O", 0.3123, 0.5187, 0.9215], ["Ta", 0.4824, 0.3888, 0.7825], ["O", 0.0043, 0.5044, 0.9663], ["Ta", 0.4936, 0.9861, 0.8035], ["O", 0.4091, 0.7805, 0.7928], ["O", 0.9083, 0.0764, 0.8776], ["O", 0.3562, 0.4081, 0.6538], ["O", 0.1592, 0.3594, 0.9658], ["Ta", 0.9581, 0.0858, 0.6956], ["Ta", 0.4569, 0.8208, 0.7065], ["O", 0.0323, 0.5171, 0.7267], ["Si", 0.1935, 0.9169, 0.7686], ["O", 0.5196, 0.3019, 0.8923], ["Ta", 0.1438, 0.5033, 0.939], ["O", 0.3026, 0.0516, 0.9129], ["O", 0.3341, 0.6904, 0.618], ["Si", 0.6971, 0.4055, 0.8906], ["O", 0.0626, 0.7184, 0.6672], ["Si", 0.8934, 0.3673, 0.7181], ["O", 0.8178, 0.1411, 0.8267], ["O", 0.6087, 0.4161, 0.8144], ["O", 0.569, 0.1629, 0.8241], ["Si", 0.189, 0.3756, 0.6521], ["O", 0.6454, 0.8507, 0.9636], ["O", 0.0389, 0.8343, 0.9202], ["Si", 0.9444, 0.3067, 0.8218], ["Si", 0.4022, 0.2847, 0.6538], ["Si", 0.4098, 0.6633, 0.772], ["O", 0.278, 0.7575, 0.7235], ["Si", 0.1588, 0.6412, 0.7453], ["O", 0.0227, 0.9601, 0.6758], ["Ta", 0.7037, 0.7214, 0.8929], ["O", 0.5534, 0.5587, 0.9115], ["O", 0.0382, 0.5375, 0.6199], ["O", 0.8304, 0.2102, 0.9645], ["O", 0.2852, 0.2529, 0.7943], ["O", 0.5728, 0.3713, 0.6628], ["Si", 0.6469, 0.3038, 0.6833], ["O", 0.6747, 0.3119, 0.6175], ["Ta", 0.5656, 0.9134, 0.9321], ["Ta", 0.7627, 0.9414, 0.8289], ["O", 0.8517, 0.6961, 0.9644], ["Ta", 0.2233, 0.858, 0.9288], ["O", 0.8202, 0.845, 0.9218], ["O", 0.648, 0.4719, 0.7546], ["O", 0.6037, 0.9935, 0.7182], ["O", 0.028, 0.338, 0.9141], ["O", 0.813, 0.4069, 0.6923], ["Ta", 0.7264, 0.9589, 0.7542], ["O", 0.782, 0.314, 0.7449], ["O", 0.6703, 0.1094, 0.9223], ["O", 0.3747, 0.334, 0.7414], ["O", 0.4947, 0.5255, 0.9656], ["O", 0.5961, 0.821, 0.9014], ["O", 0.5194, 0.7563, 0.7447], ["O", 0.5758, 0.917, 0.8329], ["O", 0.0792, 0.2308, 0.6677], ["O", 0.8114, 0.1676, 0.6193], ["O", 0.5272, 0.0223, 0.6183], ["Ta", 0.0767, 0.1415, 0.79], ["O", 0.512, 0.2191, 0.7695], ["Si", 0.9314, 0.8387, 0.9436], ["O", 0.651, 0.3061, 0.9644], ["O", 0.7906, 0.7252, 0.6649], ["Ta", 0.1996, 0.6837, 0.6477], ["O", 0.1553, 0.3477, 0.6183], ["O", 0.1823, 0.8524, 0.9676], ["O", 0.005, 0.9754, 0.6198], ["O", 0.243, 0.5684, 0.7607], ["O", 0.5268, 0.7108, 0.6855], ["Si", 0.3544, 0.2174, 0.9046], ["Ta", 0.3076, 0.1706, 0.7204], ["O", 0.3056, 0.9592, 0.7951], ["O", 0.9839, 0.0355, 0.8215], ["O", 0.6418, 0.1697, 0.6652], ["Si", 0.6902, 0.3324, 0.8277], ["O", 0.1129, 0.7415, 0.7635], ["O", 0.0612, 0.3144, 0.7991], ["O", 0.1178, 0.135, 0.7206], ["O", 0.7252, 0.8675, 0.7906], ["O", 0.3071, 0.6622, 0.9654], ["O", 0.139, 0.6559, 0.9191], ["O", 0.5542, 0.2556, 0.7138], ["O", 0.9134, 0.1021, 0.7646], ["Si", 0.7383, 0.2561, 0.942], ["O", 0.7355, 0.7889, 0.8546], ["Ta", 0.9881, 0.8237, 0.6477], ["O", 0.1856, 0.5155, 0.6645], ["O", 0.2328, 0.2314, 0.8849], ["O", 0.362, 0.3021, 0.9341], ["O", 0.8569, 0.6813, 0.6181]]}, "structure_after_r2scan": {"lattice_angstrom": [[9.228, 5.328, 0.0], [-9.228, 5.328, 0.0], [0.0, 0.0, 46.876]], "sites_fractional": [["Si", 0.0069, 0.5029, 0.5858], ["Si", 0.1669, 0.8306, 0.5851], ["Si", 0.0013, 0.9915, 0.5859], ["Si", 0.163, 0.3294, 0.5851], ["Si", 0.334, 0.6705, 0.5841], ["Si", 0.3364, 0.1682, 0.5879], ["Si", 0.5022, 0.4999, 0.5775], ["Si", 0.6639, 0.8282, 0.5843], ["Si", 0.5032, 0.9995, 0.5836], ["Si", 0.6733, 0.3303, 0.584], ["Si", 0.8398, 0.6645, 0.5835], ["Si", 0.833, 0.1645, 0.5846], ["C", 0.169, 0.6676, 0.5702], ["C", 0.3348, 0.0015, 0.5729], ["C", 0.1687, 0.1646, 0.5731], ["C", 0.3333, 0.4991, 0.572], ["C", 0.5016, 0.8327, 0.5706], ["C", 0.5029, 0.332, 0.5723], ["C", 0.6701, 0.6654, 0.5705], ["C", 0.8345, 0.9966, 0.5727], ["C", 0.6683, 0.1645, 0.5694], ["C", 0.8365, 0.497, 0.5712], ["C", 0.0031, 0.8313, 0.57], ["C", 0.9999, 0.3319, 0.5715], ["Si", 0.1666, 0.6672, 0.5308], ["Si", 0.3327, 0.0001, 0.5318], ["Si", 0.1665, 0.1652, 0.532], ["Si", 0.3326, 0.4999, 0.5305], ["Si", 0.5002, 0.8339, 0.5307], ["Si", 0.5003, 0.3323, 0.5306], ["Si", 0.6678, 0.6669, 0.53], ["Si", 0.8336, 0.9996, 0.5316], ["Si", 0.6676, 0.1664, 0.5303], ["Si", 0.8348, 0.4993, 0.5311], ["Si", 0.0012, 0.833, 0.5307], ["Si", 0.9992, 0.3328, 0.5313], ["C", 0.1667, 0.5, 0.5176], ["C", 0.3333, 0.8333, 0.5176], ["C", 0.1667, 1.0, 0.5176], ["C", 0.3333, 0.3333, 0.5176], ["C", 0.5, 0.6667, 0.5176], ["C", 0.5, 0.1667, 0.5176], ["C", 0.6667, 0.5, 0.5176], ["C", 0.8333, 0.8333, 0.5176], ["C", 0.6667, 1.0, 0.5176], ["C", 0.8333, 0.3333, 0.5176], ["C", 0.0, 0.6667, 0.5176], ["C", 0.0, 0.1667, 0.5176], ["Si", 0.1667, 0.5, 0.4772], ["Si", 0.3333, 0.8333, 0.4772], ["Si", 0.1667, 1.0, 0.4772], ["Si", 0.3333, 0.3333, 0.4772], ["Si", 0.5, 0.6667, 0.4772], ["Si", 0.5, 0.1667, 0.4772], ["Si", 0.6667, 0.5, 0.4772], ["Si", 0.8333, 0.8333, 0.4772], ["Si", 0.6667, 1.0, 0.4772], ["Si", 0.8333, 0.3333, 0.4772], ["Si", 0.0, 0.6667, 0.4772], ["Si", 0.0, 0.1667, 0.4772], ["C", 0.1667, 0.6667, 0.4637], ["C", 0.3333, 0.0, 0.4637], ["C", 0.1667, 0.1667, 0.4637], ["C", 0.3333, 0.5, 0.4637], ["C", 0.5, 0.8333, 0.4637], ["C", 0.5, 0.3333, 0.4637], ["C", 0.6667, 0.6667, 0.4637], ["C", 0.8333, 0.0, 0.4637], ["C", 0.6667, 0.1667, 0.4637], ["C", 0.8333, 0.5, 0.4637], ["C", 0.0, 0.8333, 0.4637], ["C", 0.0, 0.3333, 0.4637], ["Si", 0.1667, 0.6667, 0.4235], ["Si", 0.3333, 0.0, 0.4235], ["Si", 0.1667, 0.1667, 0.4235], ["Si", 0.3333, 0.5, 0.4235], ["Si", 0.5, 0.8333, 0.4235], ["Si", 0.5, 0.3333, 0.4235], ["Si", 0.6667, 0.6667, 0.4235], ["Si", 0.8333, 0.0, 0.4235], ["Si", 0.6667, 0.1667, 0.4235], ["Si", 0.8333, 0.5, 0.4235], ["Si", 0.0, 0.8333, 0.4235], ["Si", 0.0, 0.3333, 0.4235], ["C", 1.0, 0.5, 0.4102], ["C", 0.1667, 0.8333, 0.4102], ["C", 0.0, 0.0, 0.4102], ["C", 0.1667, 0.3333, 0.4102], ["C", 0.3333, 0.6667, 0.4102], ["C", 0.3333, 0.1667, 0.4102], ["C", 0.5, 0.5, 0.4102], ["C", 0.6667, 0.8333, 0.4102], ["C", 0.5, 1.0, 0.4102], ["C", 0.6667, 0.3333, 0.4102], ["C", 0.8333, 0.6667, 0.4102], ["C", 0.8333, 0.1667, 0.4102], ["Si", 1.0, 0.5, 0.3698], ["Si", 0.1667, 0.8333, 0.3698], ["Si", 0.0, 0.0, 0.3698], ["Si", 0.1667, 0.3333, 0.3698], ["Si", 0.3333, 0.6667, 0.3698], ["Si", 0.3333, 0.1667, 0.3698], ["Si", 0.5, 0.5, 0.3698], ["Si", 0.6667, 0.8333, 0.3698], ["Si", 0.5, 1.0, 0.3698], ["Si", 0.6667, 0.3333, 0.3698], ["Si", 0.8333, 0.6667, 0.3698], ["Si", 0.8333, 0.1667, 0.3698], ["C", 0.1667, 0.6667, 0.3563], ["C", 0.3333, 0.0, 0.3563], ["C", 0.1667, 0.1667, 0.3563], ["C", 0.3333, 0.5, 0.3563], ["C", 0.5, 0.8333, 0.3563], ["C", 0.5, 0.3333, 0.3563], ["C", 0.6667, 0.6667, 0.3563], ["C", 0.8333, 0.0, 0.3563], ["C", 0.6667, 0.1667, 0.3563], ["C", 0.8333, 0.5, 0.3563], ["C", 0.0, 0.8333, 0.3563], ["C", 0.0, 0.3333, 0.3563], ["H", 0.1667, 0.6667, 0.3335], ["H", 0.3333, 0.0, 0.3335], ["H", 0.1667, 0.1667, 0.3335], ["H", 0.3333, 0.5, 0.3335], ["H", 0.5, 0.8333, 0.3335], ["H", 0.5, 0.3333, 0.3335], ["H", 0.6667, 0.6667, 0.3335], ["H", 0.8333, 0.0, 0.3335], ["H", 0.6667, 0.1667, 0.3335], ["H", 0.8333, 0.5, 0.3335], ["H", 0.0, 0.8333, 0.3335], ["H", 0.0, 0.3333, 0.3335], ["Si", 0.998, 0.5, 0.001], ["Si", 0.1643, 0.8324, 0.0026], ["Si", 0.9958, 0.9947, 0.999], ["Si", 0.1638, 0.3391, 0.0001], ["Si", 0.3271, 0.6659, 0.9996], ["Si", 0.3311, 0.1674, 0.006], ["Si", 0.4966, 0.5063, 0.0001], ["Si", 0.6604, 0.8359, 0.9985], ["Si", 0.4966, 0.9953, 0.9993], ["Si", 0.6631, 0.3265, 0.9991], ["Si", 0.8341, 0.6683, 0.9999], ["Si", 0.8327, 0.1739, 0.9993], ["C", 0.1634, 0.6667, 0.0147], ["C", 0.3332, 0.0018, 0.0139], ["C", 0.1626, 0.1664, 0.0118], ["C", 0.3311, 0.5013, 0.0142], ["C", 0.4952, 0.8309, 0.0137], ["C", 0.4993, 0.336, 0.012], ["C", 0.6668, 0.6702, 0.0124], ["C", 0.8323, 0.0028, 0.0114], ["C", 0.6624, 0.1632, 0.0137], ["C", 0.8278, 0.4977, 0.0125], ["C", 0.9984, 0.8335, 0.0145], ["C", 0.9975, 0.3338, 0.0146], ["Si", 0.1659, 0.666, 0.0541], ["Si", 0.3339, 0.0002, 0.0545], ["Si", 0.1652, 0.1663, 0.0538], ["Si", 0.333, 0.5012, 0.0537], ["Si", 0.4994, 0.8326, 0.0534], ["Si", 0.5005, 0.3342, 0.0539], ["Si", 0.6666, 0.668, 0.0531], ["Si", 0.8327, 0.0004, 0.0527], ["Si", 0.6664, 0.1656, 0.0535], ["Si", 0.8324, 0.4992, 0.0532], ["Si", 0.9989, 0.8328, 0.054], ["Si", 0.9995, 0.3335, 0.0539], ["C", 0.1667, 0.5, 0.067], ["C", 0.3333, 0.8333, 0.067], ["C", 0.1667, 1.0, 0.067], ["C", 0.3333, 0.3333, 0.067], ["C", 0.5, 0.6667, 0.067], ["C", 0.5, 0.1667, 0.067], ["C", 0.6667, 0.5, 0.067], ["C", 0.8333, 0.8333, 0.067], ["C", 0.6667, 1.0, 0.067], ["C", 0.8333, 0.3333, 0.067], ["C", 0.0, 0.6667, 0.067], ["C", 0.0, 0.1667, 0.067], ["Si", 0.1667, 0.5, 0.1074], ["Si", 0.3333, 0.8333, 0.1074], ["Si", 0.1667, 1.0, 0.1074], ["Si", 0.3333, 0.3333, 0.1074], ["Si", 0.5, 0.6667, 0.1074], ["Si", 0.5, 0.1667, 0.1074], ["Si", 0.6667, 0.5, 0.1074], ["Si", 0.8333, 0.8333, 0.1074], ["Si", 0.6667, 1.0, 0.1074], ["Si", 0.8333, 0.3333, 0.1074], ["Si", 0.0, 0.6667, 0.1074], ["Si", 0.0, 0.1667, 0.1074], ["C", 0.1667, 0.6667, 0.1209], ["C", 0.3333, 0.0, 0.1209], ["C", 0.1667, 0.1667, 0.1209], ["C", 0.3333, 0.5, 0.1209], ["C", 0.5, 0.8333, 0.1209], ["C", 0.5, 0.3333, 0.1209], ["C", 0.6667, 0.6667, 0.1209], ["C", 0.8333, 0.0, 0.1209], ["C", 0.6667, 0.1667, 0.1209], ["C", 0.8333, 0.5, 0.1209], ["C", 0.0, 0.8333, 0.1209], ["C", 0.0, 0.3333, 0.1209], ["Si", 0.1667, 0.6667, 0.1612], ["Si", 0.3333, 0.0, 0.1612], ["Si", 0.1667, 0.1667, 0.1612], ["Si", 0.3333, 0.5, 0.1612], ["Si", 0.5, 0.8333, 0.1612], ["Si", 0.5, 0.3333, 0.1612], ["Si", 0.6667, 0.6667, 0.1612], ["Si", 0.8333, 0.0, 0.1612], ["Si", 0.6667, 0.1667, 0.1612], ["Si", 0.8333, 0.5, 0.1612], ["Si", 0.0, 0.8333, 0.1612], ["Si", 0.0, 0.3333, 0.1612], ["C", 1.0, 0.5, 0.1745], ["C", 0.1667, 0.8333, 0.1745], ["C", 0.0, 0.0, 0.1745], ["C", 0.1667, 0.3333, 0.1745], ["C", 0.3333, 0.6667, 0.1745], ["C", 0.3333, 0.1667, 0.1745], ["C", 0.5, 0.5, 0.1745], ["C", 0.6667, 0.8333, 0.1745], ["C", 0.5, 1.0, 0.1745], ["C", 0.6667, 0.3333, 0.1745], ["C", 0.8333, 0.6667, 0.1745], ["C", 0.8333, 0.1667, 0.1745], ["Si", 1.0, 0.5, 0.2149], ["Si", 0.1667, 0.8333, 0.2149], ["Si", 0.0, 0.0, 0.2149], ["Si", 0.1667, 0.3333, 0.2149], ["Si", 0.3333, 0.6667, 0.2149], ["Si", 0.3333, 0.1667, 0.2149], ["Si", 0.5, 0.5, 0.2149], ["Si", 0.6667, 0.8333, 0.2149], ["Si", 0.5, 1.0, 0.2149], ["Si", 0.6667, 0.3333, 0.2149], ["Si", 0.8333, 0.6667, 0.2149], ["Si", 0.8333, 0.1667, 0.2149], ["C", 0.1667, 0.6667, 0.2283], ["C", 0.3333, 0.0, 0.2283], ["C", 0.1667, 0.1667, 0.2283], ["C", 0.3333, 0.5, 0.2283], ["C", 0.5, 0.8333, 0.2283], ["C", 0.5, 0.3333, 0.2283], ["C", 0.6667, 0.6667, 0.2283], ["C", 0.8333, 0.0, 0.2283], ["C", 0.6667, 0.1667, 0.2283], ["C", 0.8333, 0.5, 0.2283], ["C", 0.0, 0.8333, 0.2283], ["C", 0.0, 0.3333, 0.2283], ["H", 0.1667, 0.6667, 0.2511], ["H", 0.3333, 0.0, 0.2511], ["H", 0.1667, 0.1667, 0.2511], ["H", 0.3333, 0.5, 0.2511], ["H", 0.5, 0.8333, 0.2511], ["H", 0.5, 0.3333, 0.2511], ["H", 0.6667, 0.6667, 0.2511], ["H", 0.8333, 0.0, 0.2511], ["H", 0.6667, 0.1667, 0.2511], ["H", 0.8333, 0.5, 0.2511], ["H", 0.0, 0.8333, 0.2511], ["H", 0.0, 0.3333, 0.2511], ["Si", 0.6638, 0.1568, 0.6317], ["O", 0.3106, 0.1313, 0.6793], ["O", 0.6272, 0.0039, 0.7737], ["O", 0.8021, 0.8913, 0.7185], ["Si", 0.4238, 0.4635, 0.9351], ["O", 0.8955, 0.1918, 0.7106], ["O", 0.8285, 0.3233, 0.814], ["Ta", 0.0664, 0.2371, 0.8853], ["Si", 0.6105, 0.2554, 0.7492], ["O", 0.064, 0.9219, 0.7728], ["O", 0.9962, 0.974, 0.9643], ["O", 0.3519, 0.7972, 0.6712], ["O", 0.261, 0.9481, 0.7387], ["O", 0.7763, 0.9691, 0.6667], ["O", 0.7633, 0.5628, 0.8869], ["O", 0.3928, 0.8543, 0.9138], ["Ta", 0.6675, 0.7794, 0.6579], ["O", 0.728, 0.3296, 0.8618], ["O", 0.4475, 0.5088, 0.7856], ["O", 0.4813, 0.9775, 0.9651], ["O", 0.7846, 0.3695, 0.9179], ["O", 0.6389, 0.7909, 0.6182], ["O", 0.3575, 0.1895, 0.6228], ["O", 0.1596, 0.8209, 0.6203], ["O", 0.0277, 0.318, 0.8528], ["O", 0.3114, 0.5066, 0.9223], ["Ta", 0.4602, 0.3371, 0.7847], ["O", 0.0036, 0.4973, 0.9667], ["Ta", 0.4798, 0.9534, 0.8006], ["O", 0.3985, 0.7484, 0.7874], ["O", 0.9283, 0.0589, 0.8865], ["O", 0.3431, 0.3787, 0.657], ["O", 0.161, 0.3537, 0.9664], ["Ta", 0.9441, 0.0533, 0.6956], ["Ta", 0.4405, 0.7766, 0.706], ["O", 0.0175, 0.4667, 0.7287], ["Si", 0.1741, 0.8633, 0.7686], ["O", 0.5227, 0.2884, 0.8945], ["Ta", 0.1425, 0.4957, 0.9394], ["O", 0.3072, 0.0435, 0.9155], ["O", 0.3301, 0.6797, 0.6182], ["Si", 0.6983, 0.3891, 0.8909], ["O", 0.0521, 0.696, 0.6665], ["Si", 0.8735, 0.3234, 0.7205], ["O", 0.8037, 0.0862, 0.8323], ["O", 0.5872, 0.3617, 0.8161], ["O", 0.5546, 0.1117, 0.8271], ["Si", 0.1789, 0.3511, 0.6531], ["O", 0.6473, 0.8474, 0.9641], ["O", 0.0444, 0.8296, 0.9206], ["Si", 0.9254, 0.251, 0.8242], ["Si", 0.3907, 0.2569, 0.6556], ["Si", 0.4007, 0.6187, 0.7709], ["O", 0.2618, 0.7012, 0.7237], ["Si", 0.1467, 0.5899, 0.7466], ["O", 0.0172, 0.9377, 0.6751], ["Ta", 0.6987, 0.7011, 0.8937], ["O", 0.5494, 0.5401, 0.9118], ["O", 0.0325, 0.5236, 0.6196], ["O", 0.8305, 0.2029, 0.9649], ["O", 0.2662, 0.1975, 0.7966], ["O", 0.5589, 0.3408, 0.6665], ["Si", 0.6309, 0.2675, 0.6859], ["O", 0.671, 0.3034, 0.6183], ["Ta", 0.565, 0.9038, 0.9321], ["Ta", 0.7338, 0.8868, 0.8256], ["O", 0.8569, 0.6875, 0.9654], ["Ta", 0.2267, 0.8489, 0.9299], ["O", 0.8126, 0.8174, 0.9231], ["O", 0.6205, 0.408, 0.7569], ["O", 0.585, 0.9464, 0.7195], ["O", 0.0268, 0.3319, 0.9154], ["O", 0.7948, 0.3712, 0.6961], ["Ta", 0.7091, 0.9057, 0.7528], ["O", 0.7654, 0.2665, 0.7476], ["O", 0.6685, 0.1005, 0.9228], ["O", 0.355, 0.2695, 0.7442], ["O", 0.4966, 0.5225, 0.966], ["O", 0.596, 0.807, 0.9022], ["O", 0.5074, 0.7007, 0.7427], ["O", 0.5495, 0.8658, 0.829], ["O", 0.065, 0.2076, 0.6686], ["O", 0.8097, 0.1611, 0.6194], ["O", 0.5244, 0.0138, 0.6182], ["Ta", 0.0559, 0.0845, 0.7903], ["O", 0.4972, 0.1533, 0.7732], ["Si", 0.9347, 0.8285, 0.9442], ["O", 0.6511, 0.2988, 0.9646], ["O", 0.7855, 0.7064, 0.6642], ["Ta", 0.1905, 0.6618, 0.6476], ["O", 0.1541, 0.3334, 0.619], ["O", 0.1768, 0.8445, 0.9683], ["O", 0.0018, 0.9641, 0.6198], ["O", 0.2308, 0.516, 0.7616], ["O", 0.5151, 0.678, 0.6833], ["Si", 0.3588, 0.2079, 0.9067], ["Ta", 0.2861, 0.1163, 0.7205], ["O", 0.2837, 0.9102, 0.7955], ["O", 0.9559, 0.9718, 0.8203], ["O", 0.6364, 0.1467, 0.6654], ["Si", 0.6733, 0.2823, 0.8294], ["O", 0.0981, 0.6883, 0.7645], ["O", 0.0351, 0.2517, 0.8005], ["O", 0.1015, 0.0937, 0.7211], ["O", 0.7006, 0.8033, 0.7878], ["O", 0.3083, 0.6597, 0.9653], ["O", 0.1383, 0.647, 0.9193], ["O", 0.5349, 0.2008, 0.7157], ["O", 0.8971, 0.0441, 0.7643], ["Si", 0.7385, 0.2472, 0.9425], ["O", 0.7185, 0.7579, 0.8544], ["Ta", 0.9833, 0.8058, 0.6466], ["O", 0.177, 0.4942, 0.6646], ["O", 0.2444, 0.2273, 0.8866], ["O", 0.3644, 0.2908, 0.9366], ["O", 0.8489, 0.6674, 0.6173]]}, "definitions": "The barrier for holes is the channel's valence edge less the insulator's, and that for electrons is the insulator's conduction edge less the channel's. By our own rule, the glass's valence edge passes over one filled level for every 20 anions, which in oxides usually puts it 0.2 to 0.7 eV under the highest, and with nitrogen can put it further. Its conduction edge passes over up to as many empty levels that are spread over fewer than ten atoms.", "run_times": ["r²SCAN and HSE06 on the channel's crystal (8 atoms): 8 s on 16 vCPUs (Intel Xeon).", "melt, quench and vibrations of the glass with PET-MAD, 6 runs (104 atoms): 1,718 to 2,191 s each on 4 vCPUs (AMD EPYC).", "r²SCAN relaxation of the glass in the DFT code, 6 runs (104 atoms): 182 to 539 s each on 16 vCPUs (AMD EPYC, Intel Xeon).", "levels of the glass in the DFT code, once with HSE06 and twice with dielectric-dependent PBE0, 6 runs (104 atoms): 229 to 577 s each on 16 vCPUs (AMD EPYC, Intel Xeon).", "melt and quench of the insulator on the channel with PET-MAD, 10 runs (284 atoms): 776 to 1,643 s each on 16 vCPUs (AMD EPYC).", "r²SCAN relaxation of the stack in the DFT code, 10 runs (380 atoms): 164 to 353 s each on 16 vCPUs (AMD EPYC, Intel Xeon)."]}